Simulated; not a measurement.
{"formula": "SrPd2InGa2", "space_group": "P-3m1", "property": "Bader charges", "method": {"name": "r²SCAN, with Bader's analysis of the density", "program": "our DFT code", "known_error": "In our tests on over 100 crystals, our DFT code's and VASP's mean charges of an element differed by 0.01 e in the median, and by about 0.3 e at most, in perchlorates, where our DFT code's match a calculation with all the electrons."}, "notes": ["A Bader charge is not an oxidation state: in a salt it's usually smaller, and in an alloy it also counts how the atoms share the space.", "Our own script averages the atoms' charges, and gives any maximum of the density on a bond between two like atoms of a non-metal or metalloid to those atoms.", "Electrons between the atoms, as in an electride, count as an atom's unless the density has a maximum there."], "structure": {"cell": {"a": 4.416, "c": 7.441}, "sites": [["Sr", "1a", 0, 0, 0], ["Pd", "2d", "1/3", "2/3", 0.3403], ["In", "1b", 0, 0, 0.5], ["Ga", "2d", "1/3", "2/3", 0.7128]], "relaxed_in": "r²SCAN", "starting_structure": "a calculated one from the Alexandria database"}, "values": {"mean_charges_e": {"Sr": 1.42, "Pd": -0.9, "In": 0.5, "Ga": -0.06}, "mean_basin_volumes_Å3": {"Sr": 20.4, "Pd": 23.2, "In": 17.6, "Ga": 20.7}}, "ground_state": {"method": "r²SCAN", "program": "our DFT code", "energy_above_hull_meV_per_atom": 60, "magnetic_order": "none"}, "run_times": {"this_property": ["Our DFT code, r²SCAN single point with Bader charges (6 atoms, 847 k-points): 15 s on 4 vCPUs (AMD EPYC)."]}}